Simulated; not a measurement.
{"formula": "HfAu2Zn", "space_group": "P4/mmm", "property": "Bader charges", "method": {"name": "r²SCAN, with Bader's analysis of the density", "program": "our DFT code", "known_error": "In our tests on over 100 crystals, our DFT code's and VASP's mean charges of an element differed by 0.01 e in the median, and by about 0.3 e at most, in perchlorates, where our DFT code's match a calculation with all the electrons."}, "notes": ["A Bader charge is not an oxidation state: in a salt it's usually smaller, and in an alloy it also counts how the atoms share the space.", "Our own script averages the atoms' charges, and gives any maximum of the density on a bond between two like atoms of a non-metal or metalloid to those atoms.", "Electrons between the atoms, as in an electride, count as an atom's unless the density has a maximum there.", "The values leave out spin–orbit coupling.", "The remaining notes are on the crystal's structure and ground state.", "r²SCAN can give a metal moments that are too large, or that the real one lacks, and can choose the wrong order."], "caution": "The crystal's structure or ground state is in some doubt; see the notes after the results.", "structure": {"cell": {"a": 3.161, "c": 6.963}, "sites": [["Hf", "1a", 0, 0, 0], ["Au", "2h", 0.5, 0.5, 0.2715], ["Zn", "1b", 0, 0, 0.5]], "relaxed_in": "r²SCAN", "starting_structure": "a calculated one from the Open Quantum Materials Database"}, "values": {"mean_charges_e": {"Hf": 1.62, "Au": -1.07, "Zn": 0.52}, "mean_basin_volumes_Å3": {"Hf": 14.0, "Au": 21.8, "Zn": 11.9}}, "ground_state": {"method": "r²SCAN", "program": "our DFT code", "energy_above_hull_meV_per_atom": 70, "magnetic_order": "ferromagnetic", "kind_of_order_is_decided_in_this_method": false}, "notes_on_the_results": {"notes": ["The remaining notes are on the crystal's structure and ground state.", "Another structure of this formula, one from the Materials Project in space group Fm-3m, lies 60 meV per atom below the crystal.", "The magnetic order is undecided, since the lowest states are too close to rank with confidence."]}, "run_times": {"this_property": ["Our DFT code, r²SCAN single point with Bader charges, 2 runs (4 atoms, 3,072 k-points, spin-polarised): 2.3 to 3.7 min each on 4 vCPUs (Intel Xeon)."]}}